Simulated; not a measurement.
{"material": "amorphous Hf₀.₆Ga₀.₄O₁.₈ on GaN", "family": "amorphous insulators on GaN and silicon carbide", "design": {"channel": "GaN", "host": "Hf", "guest": "Ga", "share": 0.4, "nitrogen": 0}, "what": "one cell of amorphous Hf₀.₆Ga₀.₄O₁.₈", "formula": "Ga16Hf24O72", "method": "Quenched from the melt with the learned potential PET-MAD, which also gave the vibrations, and relaxed with its cell in r²SCAN (our DFT code). The gap with vibrations is from one snapshot, so its difference from the gap at rest is noisy. A gap is at Γ. It passes over one filled level for every 20 anions, and up to as many empty ones that are spread over fewer than ten atoms. The optical permittivity is from r²SCAN in VASP.", "check_against_measurements": {"summary": "Barriers for holes were compared with 18 photoemission values from three groups, mostly of simple oxides on GaN. A change of insulator within one group's values was 0.63 eV off, against 1.03 eV for predicting no change, but among the metal oxides alone it was hardly better than predicting no change. Barriers for electrons failed the same check (1.6 eV off, no better than no change), and oxynitrides, the interface's own dipole and the other properties are unchecked.", "properties": {"barrier for holes": {"bar": "missed, with an error in a change of 0.63 eV, where 0.5 was allowed and predicting no change gives 1.03", "least_change_taken_as_resolved": "0.65 eV"}}, "failed": {"barrier for electrons": "an error in a change of 1.63 eV, against a bar of 0.50 and 1.60 for predicting no change"}}, "caveats": ["The hybrid's gaps of these glasses can miss those of real films by about 2 eV either way. Silica's is 9.9 eV against a measured 8.9 (Afanas'ev and Stesmans, 2000), and MgO's barriers on GaN are 2.3 eV for holes and 0.1 for electrons, against a measured 1.2 and 2.8 (Supardan and colleagues, 2019)."], "caution": "Some of these results are doubtful; see the notes after them.", "quench_ps": 14.7, "partly_crystallised": false, "density_g_cm3": 7.874, "optical_permittivity_zz": 3.987, "gap_ev": {"r2scan": 3.906, "hse06": 5.007, "dielectric_dependent_pbe0": 5.759, "dielectric_dependent_pbe0_with_vibrations": 5.576}, "cations": {"Ga": {"anions_around": 4.625, "median_bond_angstrom": 1.901}, "Hf": {"anions_around": 6.417, "median_bond_angstrom": 2.101}}, "largest_force_left_ev_angstrom": 0.037, "structure_from_learned_potential": {"lattice_angstrom": [[11.164, 0.0, 0.0], [0.0, 11.164, 0.0], [0.0, 0.0, 11.164]], "sites_fractional": [["O", 0.8739, 0.9515, 0.7826], ["O", 0.7136, 0.5205, 0.4935], ["O", 0.3555, 0.1722, 0.003], ["Hf", 0.3528, 0.8341, 0.0923], ["O", 0.3682, 0.667, 0.1789], ["Hf", 0.1726, 0.1479, 0.0752], ["Hf", 0.4838, 0.5047, 0.761], ["O", 0.9786, 0.6093, 0.1407], ["Hf", 0.5105, 0.7693, 0.6461], ["O", 0.1148, 0.7612, 0.2284], ["O", 0.837, 0.5619, 0.9225], ["O", 0.7362, 0.7879, 0.9271], ["O", 0.45, 0.6224, 0.5315], ["O", 0.1179, 0.1199, 0.2576], ["O", 0.1351, 0.4413, 0.4664], ["Hf", 0.1457, 0.3022, 0.3273], ["Ga", 0.0552, 0.3293, 0.5772], ["Hf", 0.8142, 0.3908, 0.2848], ["O", 0.4568, 0.0977, 0.2308], ["Hf", 0.1453, 0.9352, 0.2818], ["O", 0.4499, 0.8545, 0.494], ["Ga", 0.7659, 0.3802, 0.5824], ["Ga", 0.9539, 0.8135, 0.8216], ["Hf", 0.3908, 0.7183, 0.3693], ["O", 0.36, 0.8715, 0.2739], ["O", 0.0963, 0.3719, 0.727], ["O", 0.5563, 0.043, 0.9495], ["O", 0.1682, 0.4781, 0.2369], ["Ga", 0.9429, 0.1215, 0.2425], ["O", 0.8153, 0.0399, 0.5014], ["O", 0.8672, 0.4874, 0.6687], ["O", 0.3462, 0.9167, 0.9257], ["Ga", 0.287, 0.5243, 0.5271], ["O", 0.3533, 0.132, 0.5184], ["O", 0.5948, 0.2336, 0.1056], ["O", 0.5626, 0.6764, 0.3251], ["Hf", 0.8343, 0.6859, 0.0624], ["O", 0.6204, 0.36, 0.6662], ["Ga", 0.7112, 0.1454, 0.4182], ["O", 0.7708, 0.1097, 0.2622], ["O", 0.516, 0.1509, 0.7252], ["Ga", 0.7195, 0.6475, 0.8327], ["O", 0.2341, 0.7207, 0.995], ["O", 0.4891, 0.3454, 0.8705], ["O", 0.0572, 0.1152, 0.6902], ["Hf", 0.7877, 0.9034, 0.3543], ["Hf", 0.1943, 0.0532, 0.5757], ["Ga", 0.6136, 0.7388, 0.1846], ["Ga", 0.1253, 0.7445, 0.5579], ["O", 0.6384, 0.6447, 0.686], ["O", 0.5676, 0.1165, 0.4817], ["O", 0.4075, 0.6831, 0.7643], ["Hf", 0.9547, 0.4547, 0.824], ["O", 0.2874, 0.2146, 0.7792], ["Hf", 0.4627, 0.2555, 0.5776], ["Hf", 0.6242, 0.4266, 0.0488], ["O", 0.9052, 0.5246, 0.3425], ["O", 0.8073, 0.3557, 0.1084], ["O", 0.5965, 0.5444, 0.895], ["O", 0.6414, 0.443, 0.2476], ["O", 0.8657, 0.7106, 0.7299], ["O", 0.1678, 0.3017, 0.9683], ["O", 0.1994, 0.6225, 0.644], ["O", 0.5358, 0.8597, 0.1018], ["Hf", 0.6988, 0.9592, 0.8654], ["Ga", 0.3301, 0.5049, 0.1962], ["O", 0.7755, 0.7951, 0.204], ["O", 0.1182, 0.8034, 0.7904], ["O", 0.3244, 0.4926, 0.8588], ["O", 0.619, 0.9524, 0.3109], ["O", 0.1332, 0.0673, 0.9119], ["Hf", 0.6147, 0.0489, 0.1379], ["O", 0.5848, 0.898, 0.7425], ["Ga", 0.1149, 0.2202, 0.8194], ["O", 0.9593, 0.9588, 0.2989], ["Hf", 0.5604, 0.4988, 0.3975], ["O", 0.9816, 0.16, 0.084], ["O", 0.2165, 0.6811, 0.4241], ["Hf", 0.8327, 0.2155, 0.9918], ["O", 0.7497, 0.1346, 0.7878], ["O", 0.2146, 0.9634, 0.1176], ["O", 0.7512, 0.3021, 0.4299], ["O", 0.9903, 0.676, 0.488], ["Hf", 0.8802, 0.0933, 0.6631], ["O", 0.2936, 0.9874, 0.7152], ["O", 0.4356, 0.4139, 0.1056], ["Ga", 0.1993, 0.9336, 0.8442], ["O", 0.9489, 0.276, 0.8705], ["Hf", 0.8276, 0.6496, 0.5641], ["O", 0.076, 0.5681, 0.883], ["O", 0.7577, 0.7884, 0.481], ["O", 0.095, 0.9018, 0.5616], ["O", 0.9684, 0.7959, 0.9876], ["O", 0.3724, 0.518, 0.3591], ["Hf", 0.4393, 0.0131, 0.395], ["Ga", 0.6229, 0.255, 0.8013], ["Hf", 0.0629, 0.603, 0.3204], ["Ga", 0.0886, 0.7107, 0.0662], ["O", 0.715, 0.3335, 0.9127], ["Ga", 0.3213, 0.329, 0.9015], ["O", 0.3751, 0.4145, 0.6244], ["O", 0.896, 0.2681, 0.6038], ["O", 0.2474, 0.9851, 0.4141], ["O", 0.9682, 0.2842, 0.3001], ["O", 0.2718, 0.2659, 0.2046], ["Hf", 0.4054, 0.0764, 0.8464], ["Ga", 0.4286, 0.2422, 0.1437], ["O", 0.7654, 0.0472, 0.0255], ["O", 0.5055, 0.3376, 0.4307], ["Hf", 0.227, 0.6387, 0.8249], ["O", 0.6731, 0.6081, 0.0981], ["O", 0.1313, 0.2117, 0.4871]]}, "structure_after_r2scan": {"lattice_angstrom": [[11.257, -0.028, 0.05], [-0.028, 11.077, -0.08], [0.05, -0.08, 11.081]], "sites_fractional": [["O", 0.8763, 0.9514, 0.7809], ["O", 0.7088, 0.5183, 0.495], ["O", 0.3574, 0.1715, 0.0039], ["Hf", 0.3506, 0.8311, 0.0914], ["O", 0.3609, 0.6644, 0.1766], ["Hf", 0.1728, 0.1431, 0.0766], ["Hf", 0.4857, 0.5065, 0.7687], ["O", 0.9686, 0.6082, 0.1448], ["Hf", 0.5017, 0.7695, 0.6497], ["O", 0.114, 0.7603, 0.216], ["O", 0.8353, 0.565, 0.917], ["O", 0.7355, 0.7903, 0.9243], ["O", 0.4449, 0.6242, 0.5298], ["O", 0.1138, 0.1194, 0.2595], ["O", 0.1376, 0.4437, 0.4683], ["Hf", 0.1431, 0.3042, 0.3276], ["Ga", 0.0562, 0.3333, 0.58], ["Hf", 0.816, 0.3996, 0.2888], ["O", 0.4587, 0.0991, 0.2314], ["Hf", 0.1429, 0.9324, 0.2859], ["O", 0.4469, 0.8555, 0.4957], ["Ga", 0.7678, 0.3796, 0.5833], ["Ga", 0.9518, 0.8103, 0.8152], ["Hf", 0.3868, 0.7201, 0.3692], ["O", 0.3658, 0.8722, 0.273], ["O", 0.0983, 0.3779, 0.7309], ["O", 0.556, 0.0414, 0.9484], ["O", 0.1631, 0.4802, 0.2359], ["Ga", 0.9425, 0.1212, 0.2432], ["O", 0.8141, 0.04, 0.5023], ["O", 0.8712, 0.4876, 0.6664], ["O", 0.3459, 0.9136, 0.9248], ["Ga", 0.2916, 0.518, 0.5288], ["O", 0.3578, 0.1332, 0.5225], ["O", 0.5961, 0.2337, 0.1056], ["O", 0.5572, 0.6752, 0.3213], ["Hf", 0.8326, 0.6904, 0.0602], ["O", 0.6243, 0.3572, 0.6678], ["Ga", 0.713, 0.1456, 0.4177], ["O", 0.7726, 0.1072, 0.2614], ["O", 0.5184, 0.1489, 0.7271], ["Ga", 0.7188, 0.6489, 0.8274], ["O", 0.2307, 0.7226, 0.9869], ["O", 0.4919, 0.345, 0.8737], ["O", 0.0598, 0.1194, 0.6924], ["Hf", 0.7864, 0.9047, 0.3539], ["Hf", 0.1988, 0.0586, 0.5774], ["Ga", 0.6118, 0.7405, 0.1833], ["Ga", 0.1305, 0.7531, 0.5638], ["O", 0.6231, 0.6411, 0.6905], ["O", 0.5704, 0.1183, 0.4822], ["O", 0.4003, 0.6822, 0.7696], ["Hf", 0.9519, 0.4529, 0.8265], ["O", 0.2884, 0.2113, 0.7781], ["Hf", 0.4695, 0.2556, 0.5789], ["Hf", 0.6256, 0.4258, 0.0517], ["O", 0.9023, 0.5363, 0.3606], ["O", 0.8103, 0.3578, 0.1116], ["O", 0.598, 0.5456, 0.9004], ["O", 0.6446, 0.4438, 0.2505], ["O", 0.8573, 0.7123, 0.7206], ["O", 0.1699, 0.2986, 0.9706], ["O", 0.2031, 0.6217, 0.639], ["O", 0.5336, 0.8579, 0.0988], ["Hf", 0.6995, 0.9603, 0.8617], ["Ga", 0.3251, 0.5019, 0.1965], ["O", 0.7714, 0.8012, 0.1992], ["O", 0.1154, 0.7976, 0.7771], ["O", 0.3234, 0.4887, 0.8649], ["O", 0.6178, 0.952, 0.3109], ["O", 0.1372, 0.0616, 0.9121], ["Hf", 0.6132, 0.0466, 0.1363], ["O", 0.5821, 0.8982, 0.7424], ["Ga", 0.1173, 0.2208, 0.8223], ["O", 0.9579, 0.9564, 0.2995], ["Hf", 0.5578, 0.5012, 0.399], ["O", 0.9821, 0.1564, 0.0831], ["O", 0.2111, 0.7007, 0.4165], ["Hf", 0.8344, 0.2155, 0.9964], ["O", 0.7515, 0.1338, 0.7838], ["O", 0.218, 0.9641, 0.1231], ["O", 0.755, 0.3025, 0.4288], ["O", 0.9987, 0.6848, 0.491], ["Hf", 0.8847, 0.0927, 0.6626], ["O", 0.2954, 0.979, 0.7126], ["O", 0.437, 0.4132, 0.11], ["Ga", 0.2007, 0.925, 0.8425], ["O", 0.9504, 0.2754, 0.873], ["Hf", 0.836, 0.6443, 0.5503], ["O", 0.073, 0.5667, 0.8966], ["O", 0.7605, 0.7824, 0.474], ["O", 0.0951, 0.9113, 0.5546], ["O", 0.9696, 0.7913, 0.9805], ["O", 0.3663, 0.5169, 0.3609], ["Hf", 0.4404, 0.0128, 0.3953], ["Ga", 0.625, 0.2534, 0.8038], ["Hf", 0.0638, 0.6111, 0.3204], ["Ga", 0.0839, 0.6935, 0.0535], ["O", 0.7194, 0.3338, 0.9132], ["Ga", 0.3248, 0.3242, 0.9053], ["O", 0.3802, 0.4145, 0.6286], ["O", 0.8989, 0.2682, 0.6041], ["O", 0.2502, 0.9925, 0.4107], ["O", 0.9667, 0.2892, 0.2997], ["O", 0.2719, 0.2659, 0.2076], ["Hf", 0.4064, 0.0721, 0.8452], ["Ga", 0.4299, 0.2421, 0.1466], ["O", 0.7635, 0.0469, 0.0235], ["O", 0.5039, 0.338, 0.428], ["Hf", 0.2253, 0.629, 0.8223], ["O", 0.6762, 0.6072, 0.1006], ["O", 0.1336, 0.215, 0.4886]]}, "notes_on_the_results": {"known_limit": "Against 12 measured cases on GaN and SiC, ten of this method's conduction edges were within about 0.8 eV, as often high as low. MgO's was about 3 eV too low, and that of an oxide of Al and Ti 1.5 eV too high. So a change in the barrier for electrons between insulators was no better than predicting none. "}, "run_times": ["r²SCAN and HSE06 on the channel's crystal in our DFT code (4 atoms): 11 s on 16 vCPUs (Intel Xeon).", "melt, quench and vibrations of the glass with PET-MAD, 6 runs (112 atoms): 1,640 to 2,486 s each on 4 vCPUs (AMD EPYC).", "r²SCAN relaxation of the glass in our DFT code, 6 runs (112 atoms): 163 to 326 s each on 16 vCPUs (AMD EPYC, Intel Xeon).", "levels of the glass in our DFT code, once with HSE06 and twice with dielectric-dependent PBE0, 6 runs (112 atoms): 487 to 642 s each on 16 vCPUs (AMD EPYC).", "melt and quench of the insulator on the channel with PET-MAD, 10 runs (289 atoms): 769 to 1,496 s each on 16 vCPUs (AMD EPYC, Intel Xeon).", "r²SCAN relaxation of the stack in our DFT code, 10 runs (379 atoms): 390 to 1,091 s each on 16 vCPUs (AMD EPYC)."]}